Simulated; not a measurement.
{"formula": "K2PbZrTe4", "space_group": "P2/m", "property": "Bader charges", "method": {"name": "r²SCAN+rVV10, with Bader's analysis of the density", "program": "our DFT code", "known_error": "In our tests on over 100 crystals, our DFT code's and VASP's mean charges of an element differed by 0.01 e in the median, and by about 0.3 e at most, in perchlorates, where our DFT code's match a calculation with all the electrons."}, "notes": ["Sites are numbered by element in the order of the structure's list, and are given only where an element's atoms differ by 0.05 e or more.", "A Bader charge is not an oxidation state: in a salt it's usually smaller, and in an alloy it also counts how the atoms share the space.", "Our own script averages the atoms' charges, and gives any maximum of the density on a bond between two like atoms of a non-metal or metalloid to those atoms.", "The values leave out spin–orbit coupling.", "The remaining notes are on the crystal's structure and ground state.", "Without spin–orbit coupling, the gap in r²SCAN+rVV10 of a compound of Pb, Bi or Po can be far wider than the real one, as it is in PbTe and Bi₂Te₃.", "With spin–orbit coupling a gap in r²SCAN+rVV10 is usually too narrow, so it needn't be nearer the real one than the gap without."], "values": {"mean_charges_e": {"K": 0.79, "Pb": 0.77, "Zr": 1.85, "Te": -1.05}, "charges_of_unlike_sites_e": {"Te1": -1.02, "Te2": -1.08}, "mean_basin_volumes_Å3": {"K": 22.6, "Pb": 26.7, "Zr": 15.9, "Te": 47.4}}, "structure": {"cell": {"a": 7.883, "b": 4.39, "c": 8.37, "beta": 106.66}, "sites": [["K", "1a", 0, 0, 0], ["K", "1e", 0.5, 0.5, 0], ["Pb", "1f", 0, 0.5, 0.5], ["Zr", "1g", 0.5, 0, 0.5], ["Te", "2m", 0.264, 0, 0.711], ["Te", "2n", 0.2858, 0.5, 0.2976]], "relaxed_in": "r²SCAN+rVV10", "starting_structure": "a calculated one from the Alexandria database"}, "ground_state": {"method": "r²SCAN+rVV10", "program": "our DFT code", "energy_above_hull_meV_per_atom": 0, "magnetic_order": "none"}, "run_times": {"this_property": ["Our DFT code, r²SCAN+rVV10 single point with Bader charges (8 atoms, 140 k-points): 38 s on 4 vCPUs (Intel Xeon)."]}}